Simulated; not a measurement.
{"fragment": "CO2", "formula": "CO2", "covered_by": "O*, 12 in the cell, or 12.3 a nm²", "face": "CsCl-type RuSi(110)", "about": "Part of a network of reactions for the thermal atomic layer deposition of RuSi on itself. The slab was cut from the crystal at rev-vdW-DF2's lattice (a = 2.931 Å), and is 6.3 Å thick, with its lowest 50% of atoms held and Ru and Si outermost. In rev-vdW-DF2 it had the lowest surface energy of 8 endings of 5 low-index faces that aren't polar, each in its smallest cell, at chemical potentials midway between those of the film's equilibria with its two neighbouring solids. In rev-vdW-DF2's tests of this slab with Cl, CO and an adatom, a finer k-mesh than the energies' moved an energy of adsorption by up to 0.03 eV (1.5%), a wider cell (where the site was the same) by 0.02 eV (1.1%), and more held layers by 0.04 eV (2.2%), where the percentages are of those energies' mean size. The film is taken to be this form of the crystal, though it may grow in another, or be amorphous.", "method": "Plane-wave PAW DFT in our DFT code. rev-vdW-DF2 made the structures and vibrations, from starts that learned potentials proposed, and r²SCAN+rVV10, optB88-vdW and RPBE are single points on those structures. optB88-vdW is close kin to rev-vdW-DF2, so their agreement shows little. RPBE has no dispersion, so it binds large fragments too weakly, to the slab and to each other. A star marks what is adsorbed. Energies are electronic, with no zero-point energy unless they say so. PET-MAD ran with D3 dispersion. The slab is Ru32Si32, with its lowest 32 atoms held, in a cell of 0.97 nm² by 22.5 Å, with a dipole correction. Its k-mesh is 2×2 shifted for structures and 3×3 for energies, which are extrapolated from a Gaussian smearing of 0.2 eV. Each energy had a search for lower electronic states. rev-vdW-DF2's also tested for a magnet, and the other methods have spin only where it found one. In a bond or a structure the slab's atoms are marked (s) and the layer's (l), and z is from the slab's highest atom under the layer alone. Atoms count as bonded within 1.22 times the sum of their covalent radii plus 0.1 Å, and hollows of different stacking aren't told apart. Wavenumbers are with the slab held still, so by the reduced mass the stretch of a bond to one of its atoms is too low, by up to about half where that atom is much the lighter. The layer is held still too, so the stretch of a heavy atom's bond to one of its light atoms can be several times too low. The layer's copies are spectators, and whatever the equation names is added to them. Every structure has that same count, which stay whole on the slab but are arranged anew, and its energy is taken against the layer alone, as its own search arranged it, which needn't be the lowest way. What is added can squeeze the spectators into the rest of a small cell, which can cost more than on a wide face at this coverage. Only a metal atom that is added, bare or in a complex, may bond to spectators, and not if one of its ligands is their like. Any other bond to one counts as another species, and so as another step. Whether such a layer would form, or last at a process's temperature, isn't tested here.", "the_layer_alone_in_rev-vdW-DF2": {"copies_by_their_bonds": {"O to 2 Si": 6, "O to 2 Ru and 1 Si": 4, "O to 1 Ru and 2 Si": 2}, "it_rebuilds_the_face": "It moves atoms of the slab by up to about 1.5 Å."}, "known_errors": ["Against 9 binding energies of H, O and small molecules on Ru, Rh and Ir, derived from measurements, the mean absolute error was 0.33 eV (29% of the mean size) in rev-vdW-DF2, 0.49 (43%) in r²SCAN+rVV10, 0.33 (29%) in optB88-vdW and 0.29 (25%) in RPBE. In rev-vdW-DF2, all of them were too strong. RPBE's error is mostly that of NH₃ and two alkanes, which it binds too weakly or not at all. In rev-vdW-DF2, 7 differences between them of over 0.2 eV (0.61 on average) were 25% off, and 100% had the right sign. So rev-vdW-DF2 missed our pass mark (0.2 eV and 25%, with differences under 50% off and 85% right in sign). Trends between faces are barely tested. No measured case had a halogen, a precursor or a large ligand, or was on Mo or a compound.", "That check is of clean faces. Among spectators only two values were checked, water's binding among O on Ru and CO's barrier to burning among O on Rh (with 0.44 of a layer, against the measured 0.5), and the mean absolute error was 0.18 eV (20% of the mean size) in rev-vdW-DF2, 0.33 (37%) in r²SCAN+rVV10, 0.18 (21%) in optB88-vdW and 0.27 (30%) in RPBE. These are too few for a pass.", "A lower arrangement may exist. A fragment that is no step's reactant has seldom had such a start.", "Of 161 random states and tops on covered faces, a search twice as long from another seed found one lower by over 0.1 eV for 29 (18%), by 1.12 eV at most, and only a higher one for 25. It found one for 1 of the 2 that had none.", "In 14 random cases with no spin in the narrower cells, VASP's r²SCAN+rVV10 gave the saddles' heights over their two ends within 0.008 eV of this program's on average (1.0% of their mean size), and 0.04 eV at worst."], "search": "The learned potential PET-MAD relaxed 128 starts, and then 64 changes to the lowest. Some were set aside, as it broke up (2 starts); it bonded to a spectator (2 starts); one of the slab's atoms left its site (1 start). Another learned potential relaxed the lowest again. DFT relaxed 5 of the proposed structures.", "reaction": "CO2(g) → CO2*", "its_energy_eV": {"covered": {"rev-vdW-DF2": -0.24, "r²SCAN+rVV10": -0.3, "optB88-vdW": -0.32, "RPBE": 0.09, "range": "0.41 eV, 173% of their mean size (0.08 eV without RPBE)", "signs": "differ, but only by RPBE's"}, "clean": {"rev-vdW-DF2": -0.16, "r²SCAN+rVV10": -0.23, "optB88-vdW": -0.21, "RPBE": 0.09}}, "rise_from_the_clean_face_eV": {"rev-vdW-DF2": -0.08, "r²SCAN+rVV10": -0.07, "optB88-vdW": -0.11, "RPBE": 0.0, "range": "0.11 eV, of values near zero (0.04 eV without RPBE)", "signs": "too near zero to tell"}, "in_rev-vdW-DF2": {"bonded": "it lies clear of the slab", "bonded_on_the_clean_face": "no bond to the slab", "bonds_to_the_slab_Å": "none, and the nearest contact is 3.70 Å", "own_bonds_Å": {"O1–C2": 1.17, "C2–O3": 1.17}, "bader_charge_e": -0.01, "bader_charges_e": {"O1": -1.09, "C2": 2.17, "O3": -1.09}, "work_function_eV": {"the_layer_alone": 5.86, "with_it": 5.84}, "wavenumbers_cm-1": "26 30 58 64 74 627 634 1317 2338", "to_the_nearest_spectators_Å": ["C2–O(l) 3.10", "C2–O(l) 3.18", "C2–O(l) 3.25"], "structure_Å": "O1 0.00 0.00 2.41; C2 -0.51 -1.05 2.46; O3 -1.03 -2.10 2.51; O(l) -2.12 -0.06 0.00; O(l) 2.11 -2.21 1.09; O(l) 0.00 -2.46 -0.42"}, "notes_on_the_results": {"doubts": ["CO2*, with the layer, moves an atom of the slab by about 1.53 Å, so it doesn't simply lie on the face as that was cut."]}, "run_times": ["a search for a fragment's layers with the learned potential PET-MAD (84 atoms): 2,364 s on 16 vCPUs (AMD EPYC).", "anneals by molecular dynamics, and relaxations with a learned potential, and not DFT (76 atoms): 105 s on one shared H100.", "relaxations with a learned potential, and not DFT, 2 runs (76 to 79 atoms): 3 s each on one shared H100.", "rev-vdW-DF2 relaxation of a slab in our DFT code, 9 runs (76 to 79 atoms): 87 to 297 s each on 16 vCPUs (AMD EPYC, Intel Xeon).", "rev-vdW-DF2 single point on a slab in our DFT code, with a search for lower electronic states, 3 runs (76 to 79 atoms): 40 to 358 s each on 16 vCPUs (AMD EPYC, Intel Xeon).", "a search for a fragment's poses with the learned potential PET-MAD (67 atoms): 454 s on 16 vCPUs (AMD EPYC).", "a search for a fragment's poses among spectators with the learned potential PET-MAD (79 atoms): 485 s on 16 vCPUs (AMD EPYC).", "r²SCAN+rVV10 single point on a slab in our DFT code, with a search for lower electronic states, 2 runs (76 to 79 atoms): 107 to 122 s each on 16 vCPUs (AMD EPYC).", "optB88-vdW single point on a slab in our DFT code, with a search for lower electronic states, 2 runs (76 to 79 atoms): 32 to 51 s each on 16 vCPUs (AMD EPYC).", "RPBE single point on a slab in our DFT code, with a search for lower electronic states, 2 runs (76 to 79 atoms): 34 to 35 s each on 16 vCPUs (AMD EPYC, Intel Xeon).", "rev-vdW-DF2 force constants of an adsorbate by finite differences in our DFT code (79 atoms): 563 s on 16 vCPUs (Intel Xeon)."]}